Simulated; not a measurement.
{"formula": "RbNdMo2O8", "space_group": "Pbcn", "property": "point defect", "of": {"defect": "Mg on Nd's site"}, "method": {"name": "HSE06 supercell at one k-point, with the atoms held where r²SCAN left them after a search in PBEsol, and corrected for its size", "program": "VASP 6.6.1, with our DFT code for the band gap and the permittivities, and pydefect 0.10.1 for the correction", "known_error": "Only two deep acceptors' levels were checked, which were 0.06 and 0.13 eV deeper than measured; it binds localised holes less deeply than our study in r²SCAN, by up to 2 eV in the widest gaps."}, "notes": ["Charges from +1 to −1 were calculated, in a supercell of 96 atoms whose images lie 9.8 Å apart. There, at one mean-value k-point, away from Γ, VASP relaxed ten defect structures with PBEsol, and then, with r²SCAN, the best at each charge that the defect held. A relaxation stops, often at its first step in the second functional, once it is predicted to gain under 4 meV more in the first or 8 meV in the second, and that gain is counted. One that runs out of steps may have up to 50 meV left. The size correction (after Kumagai and Oba) uses a static permittivity taken as 6.3 to 10.4 by axis. In our DFT code's perturbation theory with r²SCAN a polar vibration is too near zero in frequency to fix the permittivity, and that vibration is taken as real and very soft.", "This Mg has no valence electron left to give once the defect's charge is −1, so at +1 the further holes are on the host's atoms. Only the nearest neighbours are listed, so longer bonds may be left out.", "The remaining notes are on the crystal's structure and ground state.", "Nd is calculated as trivalent, with its 4f electrons held in the core, so their moment and levels are left out. Its PAW file is pslibrary's, regenerated with an added f projector that was set by agreement with VASP.", "The gap in r²SCAN is usually too narrow, but the 4f levels that are left out, above all Pr's and Tb's, can really lie inside a wide gap, and make the real one narrower still."], "caution": "Some of these results are doubtful; see the notes after them.", "structure": {"cell": {"a": 5.184, "b": 19.056, "c": 8.261}, "sites": [["Rb", "4c", 0, 0.2299, 0.25], ["Nd", "4c", 0, 0.9933, 0.25], ["Mo", "8d", 0.0197, 0.3995, 0.5158], ["O", "8d", 0.1034, 0.3156, 0.9748], ["O", "8d", 0.2348, 0.4091, 0.683], ["O", "8d", 0.2205, 0.4015, 0.3431], ["O", "8d", 0.2452, 0.4629, 0.0011]], "relaxed_in": "r²SCAN", "starting_structure": "a measured one from the Crystallography Open Database"}, "values": {"host_band_gap_eV": 5.13, "stable_charges": [1, 0, -1], "transition_levels": [{"charges": "+1/0", "above_valence_band_eV": 0.79, "below_conduction_band_eV": 4.35}, {"charges": "0/-1", "above_valence_band_eV": 1.09, "below_conduction_band_eV": 4.04}]}, "ground_state": {"method": "r²SCAN", "program": "our DFT code", "energy_above_hull_meV_per_atom": 0, "magnetic_order_without_4f_moments": "none"}, "notes_on_the_results": {"notes": ["VASP then ran HSE06 on four of the defect's structures and on the perfect cell, with the atoms held. Those are the states that were stable in r²SCAN or might become so, and the hybrid hasn't tested any other charge. The valence-band top is the perfect cell's highest level, moved by r²SCAN's step from its k-point to the true top, and the gap of 5.1 eV is HSE06's by our DFT code. The 4f electrons of Nd are held in the core, so any band edge, level or trapping that they would bring is left out.", "As the Fermi level rises through the gap, the defect's charge goes from +1 to 0, then −1. (+1/0) lies 0.79 eV above the valence-band top and 4.35 eV below the conduction-band bottom. (0/−1) lies 1.09 eV above the valence-band top and 4.04 eV below the conduction-band bottom.", "Counting from the valence-band top, the study from r²SCAN's energies, in the same gap, has (+1/0) unsettled at 0.19 eV; (0/−1) at 1.57 eV. That study's energy at a charge of 0 isn't plain r²SCAN's, whose self-interaction tends to spread a carrier. The trapped hole's energy is taken from its orbital, as calculated in the same structure without that carrier.", "At a charge of −1, it has 6 O at 2.07 to 2.29 Å, where Nd had 8 O at 2.38 to 2.60 Å (of which 2 O are now 3.16 to 3.28 Å away), and lies 0.5 Å off the site. At a charge of 0, with one unpaired electron and 60% of the atoms' spin on one O, it has 6 O at 2.03 to 2.25 Å, where Nd had 8 O at 2.38 to 2.60 Å (of which 2 O are now 3.14 to 3.23 Å away), and lies 0.5 Å off the site. At a charge of +1, it has 6 O at 2.02 to 2.24 Å, where Nd had 8 O at 2.38 to 2.60 Å (of which 2 O are now 3.56 Å away), and lies 0.5 Å off the site, and 7 O atoms have moved 0.7 to 0.9 Å off their sites, and two O have formed a bond of 1.53 Å.", "At a charge of +1, HSE06 leaves a force of 1.3 eV/Å, net of any in the perfect cell, on an atom, so that state might gain up to some tenths of an eV by relaxing. With self-interaction taken out, the study in r²SCAN traps a hole 1.57 eV from the valence-band top, at a charge of 0. Methods can differ by half an eV or more on such a carrier, even on one structure.", "In the study in r²SCAN, the last hole at a charge of +1 is bound hardly more deeply, if at all, than one that traps itself in the perfect crystal, which gains 0.89 eV with its self-interaction avoided. So it may belong or pass to the host, and that charge may not be stable. In such a compound of Mo, HSE06's gap may be too wide as well as too narrow, and the levels' depths err with it."]}, "run_times": {"this_property": ["Our DFT code, r²SCAN single point (48 atoms, 12 k-points): 31 s on 4 vCPUs (AMD EPYC).", "Our DFT code, HSE06 single point with band energies (48 atoms, 8 k-points, bands at 1 k-point): 2.8 min on 32 vCPUs (AMD EPYC).", "Our DFT code, r²SCAN single point with band energies (48 atoms, 24 k-points, bands at 4 k-points): 17 s on 16 vCPUs (AMD EPYC).", "Our DFT code, r²SCAN DFPT Γ-point phonons, permittivity and Born charges with their ground state (48 atoms, 12 k-points): 29 min on 16 vCPUs (AMD EPYC).", "pydefect, finite-size charge corrections, 28 runs: 2 to 4 s each on 4 vCPUs, summing to 78 s.", "Its runs, timed or not, include those on the perfect crystal, and the semilocal search for the defect's structures."]}}